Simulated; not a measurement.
{"formula": "Sr3Cu2Sn4", "space_group": "C2/m", "property": "electric field gradients and quadrupole couplings", "method": {"name": "r²SCAN", "program": "dft", "known_error": "In our tests on 74 crystals, 83 quadrupole couplings of various elements lay typically 10% from the measured ones, and within 25% four times in five, though small ones can be far off."}, "notes": ["The gradients are for atoms at rest. Vzz is the tensor's principal value of largest size. A coupling is the size of eQVzz/h, for the isotope's tabulated quadrupole moment Q (Stone, IAEA, INDC(NDS)-0833, 2021). A site's number counts its element's sites in the structure's order.", "Spin–orbit coupling is left out, which can move the gradients at and beside Sn. In our tests it moved some heavy elements' by next to nothing, and Bi's in Bi₂Se₃ by over half."], "caution": "Some of these results are doubtful; see the notes after them.", "structure": {"cell": {"a": 12.432, "b": 4.548, "c": 9.276, "beta": 98.25}, "sites": [["Sr", "2a", 0, 0, 0], ["Sr", "4i", 0.3387, 0, 0.3409], ["Cu", "4i", 0.3936, 0, 0.7162], ["Sn", "4i", 0.0601, 0, 0.3792], ["Sn", "4i", 0.2823, 0, 0.9243]], "relaxed_in": "r²SCAN", "starting_structure": "a calculated one from the Alexandria database"}, "values": {"sites": {"Sr1": {"Vzz_1e21_V_per_m2": 1.35, "asymmetry": 0.94, "isotope": "87Sr", "quadrupole_coupling_size_MHz": 9.96, "highest_NQR_line_MHz": 1.53}, "Sr2": {"Vzz_1e21_V_per_m2": -1.1, "asymmetry": 0.65, "isotope": "87Sr", "quadrupole_coupling_size_MHz": 8.11, "highest_NQR_line_MHz": 1.3}, "Cu": {"Vzz_1e21_V_per_m2": 3.43, "asymmetry": 0.19, "Vzz_axis": "at 89° to its shortest bond (to Sn)", "isotope": "63Cu", "quadrupole_coupling_size_MHz": 18.2, "highest_NQR_line_MHz": 9.17}, "Sn1": {"Vzz_1e21_V_per_m2": 10.9, "asymmetry": 0.77}, "Sn2": {"Vzz_1e21_V_per_m2": 10.5, "asymmetry": 0.45}}}, "ground_state": {"method": "r²SCAN", "program": "dft", "energy_above_hull_meV_per_atom": 21, "magnetic_order": "none"}, "notes_on_the_results": {"notes": ["By Löwdin's projections, Cu's d orbitals hold 9.76 electrons, and dxy + dx²−y² − (dxz + dyz)/2 − dz² is −0.05, with z along the axis of Vzz. These counts move charge from anions to cations, so they compare only between sites with like neighbours, and to about 0.03 electron. A positive imbalance makes Vzz more positive, but uneven p orbitals, which aren't counted, often outweigh it.", "At Sr1, Sr2, Sn1 and Sn2, a coarser mesh of k-points may change the gradient by up to a quarter, or by 0.04 × 10²¹ V/m² where it is small.", "Where the asymmetry is near 1, Vzz's sign and axis say little."]}, "run_times": {"this_property": ["r²SCAN single point with electric field gradients, 2 runs (9 atoms): 18 s (750 k-points) and 35 s (1,620 k-points) on 16 vCPUs (AMD EPYC).", "r²SCAN single point (9 atoms, 384 k-points): 17 s on 16 vCPUs (AMD EPYC).", "Together these used 19 vCPU-minutes."]}}